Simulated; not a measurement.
{"material": "amorphous Al₄₅La₃₂Hf₂₃ oxide", "family": "amorphous high-κ oxides", "design": {"base": "Al", "second": "La", "second_percent": 32, "third": "Hf", "third_percent": 23, "fourth": null, "fourth_percent": 0, "nitrogen": 0}, "nominal_atomic_percent": {"Al": 17.21, "Hf": 8.8, "La": 12.24, "O": 61.76}, "method": "One cell of this glass, which learned potentials quenched from the melt and DFT then relaxed. One cell's values scatter about the glass's. Springs kept the hot anions from pairing. So fast a quench leaves more disorder than a real glass has, and the composition may really crystallise or unmix. VASP then calculated the cells in r²SCAN+rVV10 at one k-point, without spin. A cell counts as relaxed if no force is over 0.15 eV/Å. A learned potential proposes how the ions follow a strain or a field, and directions in which it slides are pinned. That can leave one cell's modulus a fifth too high. The moduli are Voigt's averages, an upper bound. Neighbours are counted within 1.32 times the cation's usual distance to its three nearest anions, and their means are over the cations. The mean bond length averages each kind of bond's median. The formation energy is from the elements' crystals and molecules, whose runs had their own cutoff and k-meshes, with no correction. The electrons' responses are plain r²SCAN's. The spectrum is of independent electrons on a finer mesh, with the empty bands raised by HSE06's shift. Tauc's line is fitted where α is 30,000 to 200,000 per cm, and no gap is given where it ends well below the cells' lowest transitions. The index is at 633 nm, from ε∞ in a finite field, with that spectrum's dispersion.", "check_against_measurements": {"summary": "Against measurements on dense films and bulk glasses of oxides and oxynitrides, this method's mean error, and its root-mean-square error in a change, were: density 1% low and 5% (45 cases); Young's modulus 18% low and 21% (29 cases); index 1% high and 3% (34 cases); dielectric constant κ 3% low and 37% (76 cases); Tauc gap 13% low and 23% (31 cases, and 1 with no value). Over amorphous materials of all sorts, they were 1% high and 2% for 50 bond lengths, and 1% high and 13% for 53 coordination numbers. No formation energy or thermal conductivity was compared.", "properties": {"density": {"bar": "met", "least_change_taken_as_resolved": "12%"}, "Young's modulus": {"bar": "missed, with an error in a change of 21% (23% among films), against a bar of 11% and 64% for predicting no change", "least_change_taken_as_resolved": "26%"}, "refractive index": {"bar": "missed, with an error in a change of 4.1% among films, against a bar of 3.5% and 19% for predicting no change", "least_change_taken_as_resolved": "7%"}, "dielectric constant κ": {"bar": "missed, with an error in a change of 37% (45% among films), against a bar of 15% and 90% for predicting no change", "least_change_taken_as_resolved": "57%"}, "Tauc gap": {"bar": "missed, with an error in a change of 23%, against a bar of 9% and 39% for predicting no change", "least_change_taken_as_resolved": "26%"}, "mean bond length": {"bar": "missed, with an error in a change of 2.7% among films, against a bar of 2% and 22% for predicting no change", "least_change_taken_as_resolved": "4%"}, "mean coordination number": {"bar": "missed, with an error in a change of 13% (15% among films), against a bar of 10% and 69% for predicting no change", "least_change_taken_as_resolved": "17%"}}}, "atoms_in_the_cell": {"Al": 18, "Hf": 9, "La": 12, "O": 63}, "density_g_per_cm3": 5.746, "youngs_modulus_gpa": 108.788, "mean_coordination": 5.564, "mean_bond_length_angstrom": 2.146, "formation_energy_ev_per_atom": -3.552, "static_dielectric_constant": 16.265, "refractive_index": 1.889, "tauc_gap_ev": 6.009, "bulk_modulus_gpa": 104.08, "shear_modulus_gpa": 41.027, "electronic_dielectric_constant": 3.487, "hse06_gap_between_levels_at_gamma_ev": 5.548, "failures": [], "structure_from_the_learned_potential": {"cubic_cell_side_angstrom": 11.126, "positions_angstrom": {"Al": [[8.565, 9.108, 0.449], [1.758, 1.306, 10.654], [3.451, 7.625, 10.6], [10.965, 10.826, 1.012], [6.047, 3.361, 7.322], [4.771, 8.938, 4.859], [0.283, 3.801, 0.793], [1.913, 7.581, 3.824], [10.495, 10.906, 7.061], [4.887, 5.305, 1.152], [3.455, 8.904, 7.884], [6.342, 3.292, 10.458], [8.871, 2.057, 1.363], [2.553, 4.327, 3.077], [2.365, 1.444, 7.644], [3.074, 4.144, 6.13], [10.818, 5.917, 9.486], [1.327, 9.55, 9.39]], "Hf": [[6.111, 8.269, 1.554], [7.133, 6.425, 4.062], [0.25, 7.449, 0.899], [9.285, 8.562, 8.625], [1.136, 6.672, 6.892], [4.397, 2.031, 1.834], [8.858, 5.815, 7.126], [4.597, 1.591, 5.084], [6.676, 11.065, 3.05]], "La": [[10.783, 5.066, 3.958], [0.96, 1.313, 4.358], [9.686, 8.95, 4.422], [8.374, 5.549, 1.011], [3.0, 10.142, 2.24], [8.396, 1.009, 9.55], [6.901, 10.597, 6.682], [2.967, 4.195, 9.557], [10.804, 3.109, 7.462], [5.396, 6.526, 7.356], [8.022, 2.681, 4.673], [4.71, 0.125, 10.219]], "O": [[4.064, 4.09, 2.179], [1.809, 8.367, 7.659], [10.331, 2.845, 4.983], [8.73, 6.731, 5.283], [1.182, 3.615, 2.271], [7.829, 7.784, 2.94], [1.451, 8.322, 2.27], [5.769, 6.37, 2.246], [9.05, 9.546, 6.887], [8.571, 9.806, 9.997], [10.083, 7.372, 10.343], [3.644, 5.992, 0.108], [0.592, 7.362, 4.991], [4.881, 4.446, 8.313], [0.985, 10.828, 10.736], [1.731, 8.169, 10.552], [0.309, 5.434, 0.06], [6.416, 11.081, 8.882], [7.605, 2.453, 0.229], [4.411, 8.755, 0.467], [2.112, 5.956, 3.3], [3.225, 0.868, 6.289], [6.249, 4.858, 0.112], [3.305, 1.266, 3.45], [2.879, 1.609, 9.307], [5.853, 1.938, 3.409], [0.727, 0.014, 2.47], [4.816, 2.602, 10.993], [7.751, 7.242, 8.009], [10.929, 9.857, 8.535], [2.183, 3.234, 7.375], [7.398, 9.963, 1.453], [7.297, 4.565, 6.623], [9.788, 0.859, 0.491], [7.893, 10.383, 4.488], [9.788, 3.566, 1.432], [5.385, 9.236, 3.12], [6.399, 1.804, 6.291], [10.199, 9.213, 1.147], [4.72, 9.025, 6.712], [7.572, 7.647, 0.276], [9.252, 1.101, 7.387], [0.881, 2.81, 10.602], [6.824, 2.814, 8.849], [5.33, 10.821, 4.864], [3.101, 8.752, 4.318], [4.123, 7.649, 8.974], [1.202, 5.491, 8.643], [8.299, 1.323, 2.821], [0.712, 0.998, 7.431], [10.742, 5.145, 6.305], [2.95, 5.861, 6.455], [9.567, 4.775, 8.854], [10.239, 6.545, 2.242], [8.009, 4.711, 3.388], [4.713, 3.531, 5.923], [10.946, 10.656, 5.351], [2.318, 3.59, 4.656], [2.873, 1.097, 0.842], [10.445, 7.07, 7.885], [2.968, 10.182, 8.97], [5.67, 7.315, 5.107], [5.225, 0.249, 1.481]]}}, "structure_relaxed_by_dft": {"cubic_cell_side_angstrom": 11.127, "positions_angstrom": {"Al": [[8.557, 9.106, 0.447], [1.766, 1.295, 10.658], [3.445, 7.625, 10.605], [10.961, 10.82, 1.004], [6.053, 3.369, 7.312], [4.771, 8.936, 4.856], [0.288, 3.805, 0.783], [1.907, 7.582, 3.824], [10.497, 10.902, 7.072], [4.874, 5.308, 1.171], [3.449, 8.913, 7.877], [6.327, 3.299, 10.454], [8.874, 2.062, 1.342], [2.552, 4.329, 3.087], [2.375, 1.433, 7.649], [3.078, 4.143, 6.139], [10.817, 5.919, 9.485], [1.329, 9.542, 9.383]], "Hf": [[6.111, 8.264, 1.561], [7.146, 6.425, 4.07], [0.245, 7.451, 0.894], [9.281, 8.56, 8.634], [1.135, 6.674, 6.893], [4.392, 2.027, 1.84], [8.871, 5.823, 7.118], [4.602, 1.591, 5.085], [6.673, 11.065, 3.047]], "La": [[10.779, 5.061, 3.95], [0.96, 1.299, 4.372], [9.704, 8.951, 4.398], [8.365, 5.543, 1.008], [3.003, 10.134, 2.244], [8.388, 1.018, 9.533], [6.896, 10.574, 6.674], [2.969, 4.196, 9.562], [10.823, 3.116, 7.475], [5.418, 6.551, 7.378], [8.028, 2.66, 4.661], [4.717, 0.119, 10.231]], "O": [[4.063, 4.086, 2.194], [1.8, 8.376, 7.667], [10.334, 2.842, 4.975], [8.749, 6.751, 5.279], [1.185, 3.627, 2.265], [7.823, 7.787, 2.935], [1.434, 8.328, 2.276], [5.764, 6.369, 2.265], [9.054, 9.571, 6.9], [8.56, 9.809, 9.998], [10.076, 7.372, 10.342], [3.635, 5.994, 0.123], [0.589, 7.371, 4.996], [4.882, 4.456, 8.305], [0.991, 10.818, 10.739], [1.725, 8.162, 10.552], [0.305, 5.438, 0.055], [6.409, 11.084, 8.867], [7.603, 2.468, 0.217], [4.402, 8.755, 0.476], [2.1, 5.955, 3.309], [3.238, 0.859, 6.294], [6.23, 4.856, 0.127], [3.304, 1.257, 3.457], [2.889, 1.609, 9.314], [5.85, 1.939, 3.405], [0.71, 0.014, 2.471], [4.806, 2.606, 11.003], [7.75, 7.25, 7.998], [10.928, 9.856, 8.542], [2.194, 3.224, 7.382], [7.394, 9.952, 1.459], [7.299, 4.585, 6.62], [9.789, 0.861, 0.473], [7.912, 10.412, 4.484], [9.793, 3.568, 1.418], [5.376, 9.235, 3.121], [6.409, 1.803, 6.286], [10.193, 9.21, 1.14], [4.722, 9.026, 6.708], [7.568, 7.641, 0.273], [9.279, 1.125, 7.402], [0.891, 2.807, 10.596], [6.811, 2.818, 8.846], [5.331, 10.815, 4.856], [3.102, 8.746, 4.318], [4.116, 7.657, 8.975], [1.2, 5.488, 8.644], [8.286, 1.329, 2.792], [0.723, 0.989, 7.423], [10.751, 5.149, 6.306], [2.944, 5.861, 6.458], [9.572, 4.771, 8.846], [10.23, 6.55, 2.237], [8.027, 4.709, 3.401], [4.717, 3.522, 5.929], [10.953, 10.647, 5.362], [2.32, 3.584, 4.664], [2.877, 1.083, 0.848], [10.448, 7.068, 7.895], [2.969, 10.187, 8.975], [5.688, 7.329, 5.114], [5.231, 0.247, 1.482]]}}, "run_times": ["melt and quench on the learned potential PET-MAD-S 1.6 (with VASP's single points, to correct its pressure), 6 runs (102 atoms): 7,310 to 8,682 s each on 4 vCPUs (AMD EPYC).", "r²SCAN+rVV10 relaxation in VASP, 6 runs (102 atoms): 322 to 1,384 s each on 16 vCPUs (AMD EPYC, Intel Xeon).", "r²SCAN response to a field in VASP, 4 runs (102 atoms): 1,237 to 2,569 s each on 16 vCPUs (AMD EPYC, Intel Xeon).", "r²SCAN+rVV10 force constants in VASP, 4 runs (102 atoms): 1,139 to 2,173 s each on 16 vCPUs (AMD EPYC).", "r²SCAN+rVV10 elastic constants in VASP, 6 runs (102 atoms): 1,082 to 4,546 s each on 16 vCPUs (AMD EPYC).", "HSE06 levels in VASP, 4 runs (102 atoms): 302 to 428 s each on 16 vCPUs (AMD EPYC, Intel Xeon).", "r²SCAN optical spectrum in VASP, 4 runs (102 atoms): 592 to 1,239 s each on 16 vCPUs (AMD EPYC)."]}